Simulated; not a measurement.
{"formula": "Zr3TiAs2", "space_group": "Immm", "property": "orbital make-up of the electronic states", "method": {"name": "r²SCAN, with Löwdin's projections of the states", "program": "our DFT code", "known_error": "In our tests on 61 crystals, our DFT code and VASP agreed within 0.05 eV on a centre and 1 point on a share nine times in ten, but another choice of orbitals often changes a share by 10 to 60% of itself, and typically moves a centre by 0.1 eV, or by 0.3 for an early metal's d and 0.7 for a metal's p."}, "notes": ["Our DFT code projects the states on free atoms' orbitals, made orthogonal by Löwdin's method, and our own script averages over energy, so counts and shares are approximate.", "A shell's centre is the mean energy of the middle 80% of its filled states, over all its element's atoms, and its marks are the means around their 10% and 90% points. Its count includes its share of the bonds, so a formally empty shell has one too.", "Energies are from the Fermi level, and states are counted down to −17 eV. A shell may have gaps between its marks, so its centre is a mean and needn't be a level. Weight in a distant band can pull a mark far out, and the centre too.", "Densities of states are of both spins, and are converged to about 5%, except beside narrow peaks and in dips. Those at the Fermi level are averaged over about 0.1 eV, so beside a steep edge they take in its tail.", "The rest of the states lies in shells that aren't named, such as most elements' outer s, or in no orbital, as between the atoms. Most metals' empty p shells aren't projected on, so their neighbours' counts and shares take in part of that weight."], "caution": "The crystal's structure or ground state is in some doubt; see the notes after the results.", "structure": {"cell": {"a": 3.813, "b": 3.923, "c": 15.06}, "sites": [["Zr", "2a", 0, 0, 0], ["Zr", "4j", 0.5, 0, 0.179], ["Ti", "2c", 0.5, 0.5, 0], ["As", "4j", 0.5, 0, 0.3661]], "relaxed_in": "r²SCAN", "starting_structure": "a calculated one from the Alexandria database"}, "values": {"filled_shells": {"Zr 4d": {"electrons_per_atom": 3.2, "centre_eV": -2.21, "lower_mark_eV": -6.2, "upper_mark_eV": -0.5}, "Ti 3d": {"electrons_per_atom": 3.0, "centre_eV": -1.57, "lower_mark_eV": -4.3, "upper_mark_eV": -0.4}, "As 4s": {"electrons_per_atom": 1.5, "centre_eV": -12.07, "lower_mark_eV": -12.5, "upper_mark_eV": -10.9}, "As 4p": {"electrons_per_atom": 3.8, "centre_eV": -4.24, "lower_mark_eV": -5.6, "upper_mark_eV": -2.9}}, "states_at_the_fermi_level_per_eV_per_atom": 0.39, "mean_states_per_eV_per_atom_in_ranges_from_the_fermi_level": {"−1.5 to 0 eV": 0.79, "−0.3 to 0 eV": 0.49, "0 to 0.3 eV": 0.52, "0 to 1.5 eV": 0.64}, "shares_at_the_fermi_level_percent": {"Zr 4d": 65, "Ti 3d": 22, "As 4p": 5, "the rest": 8}, "states_at_the_fermi_level_per_eV_per_atom_of_its_element": {"Zr 4d": 0.51, "Ti 3d": 0.51, "As 4s": 0.006, "As 4p": 0.056}}, "ground_state": {"method": "r²SCAN", "program": "our DFT code", "energy_above_hull_meV_per_atom": 20, "magnetic_order": "antiferromagnetic"}, "notes_on_the_results": {"notes": ["Within 1.5 eV of the Fermi level the density of states, per eV and atom and averaged over about 0.1 eV, is highest (1.14) at −1.35 eV. It stays above half of that from −1.83 to −0.18 eV, which reaches beyond those 1.5 eV. Within 1.5 eV of the Fermi level it is lowest (0.37) at −0.05 eV.", "The remaining notes are on the crystal's structure and ground state.", "Only some starts reach its moments, and DFT often gives such a metal moments that the real one lacks, so this one's may not be real."]}, "run_times": {"this_property": ["Our DFT code, r²SCAN single point with density of states (12 atoms, 405 k-points, 2,601-point k-mesh for the density of states, spin-polarised): 3.2 min on 16 vCPUs (AMD EPYC)."]}}